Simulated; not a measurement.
{"material": "amorphous Ge₆Se₉₄", "nominal_atomic_percent": {"Ge": 6.0, "Se": 94.0}, "how_its_cells_were_made": "A learned potential (a NEP) cooled 6 melts of about 100 atoms (starting temperature 1200 K) at 0.7 K/ps, under 0.3 GPa, and another, PET-MAD, annealed them. VASP, in r²SCAN+rVV10 without spin, then relaxed each glass's atoms and volume at 0 K. The melts were cooled under a load, which was chosen to bring six trial glasses near their measured densities. So fast a quench leaves more disorder than a real glass has, and the composition may really crystallise or unmix.", "cell": "Number 5 of 6. One cell's values scatter about the glass's.", "atoms_in_the_cell": {"Ge": 6, "Se": 94}, "structure": {"method": "A learned potential's quench, last relaxed in r²SCAN+rVV10 by our DFT code.", "cubic_cell_side_angstrom": 14.676, "positions_angstrom": {"Ge": [[8.61, 0.26, 1.55], [14.21, 1.69, 4.15], [9.64, 5.02, 10.81], [8.0, 5.77, 7.47], [13.28, 1.89, 11.68], [3.02, 4.75, 10.72]], "Se": [[1.36, 8.16, 0.59], [4.77, 10.77, 3.37], [12.16, 2.46, 13.67], [13.47, 11.84, 6.96], [7.33, 8.91, 14.13], [1.06, 1.7, 1.01], [5.8, 0.6, 5.56], [7.83, 1.13, 9.83], [1.09, 8.98, 6.92], [14.59, 13.71, 13.11], [13.4, 13.74, 8.39], [1.07, 6.08, 4.9], [7.82, 13.02, 2.77], [10.18, 14.37, 14.53], [9.28, 1.52, 11.63], [6.06, 6.99, 6.82], [9.8, 3.53, 1.6], [8.26, 4.01, 5.86], [2.92, 13.73, 13.96], [0.82, 4.58, 11.61], [6.26, 12.38, 14.53], [1.73, 1.97, 3.31], [11.38, 9.99, 13.0], [3.54, 4.06, 6.0], [3.02, 7.02, 9.92], [10.32, 9.66, 1.38], [0.36, 11.46, 12.61], [11.27, 11.19, 6.49], [14.1, 2.35, 6.43], [4.8, 3.55, 2.47], [6.85, 1.36, 0.38], [12.68, 14.26, 11.78], [8.6, 5.38, 2.3], [9.15, 12.52, 9.61], [7.78, 9.87, 5.23], [3.1, 1.29, 0.0], [7.16, 7.62, 4.84], [2.42, 7.06, 6.58], [12.64, 3.05, 2.99], [13.79, 5.76, 6.12], [11.85, 4.85, 9.96], [14.63, 9.98, 1.15], [2.52, 11.99, 6.26], [4.24, 8.18, 11.56], [10.79, 11.74, 4.27], [8.04, 9.17, 1.65], [1.44, 10.24, 5.0], [9.98, 2.96, 7.07], [3.1, 4.51, 1.1], [6.42, 8.26, 10.67], [11.71, 7.74, 12.62], [12.3, 4.81, 13.89], [7.62, 4.83, 9.6], [4.03, 5.79, 14.04], [4.61, 8.41, 2.73], [10.43, 10.54, 9.55], [0.94, 2.22, 12.0], [13.49, 13.72, 1.77], [1.38, 11.34, 10.5], [9.07, 13.38, 4.72], [12.25, 10.89, 10.97], [7.23, 11.8, 10.75], [4.67, 4.25, 12.34], [4.9, 4.99, 4.34], [2.48, 13.84, 4.77], [5.93, 13.95, 7.45], [3.64, 11.77, 10.83], [5.59, 10.68, 5.54], [13.43, 9.13, 2.99], [5.06, 3.43, 7.79], [3.68, 14.33, 8.21], [3.27, 2.9, 9.18], [9.8, 7.27, 7.6], [8.81, 3.64, 12.57], [9.2, 0.94, 7.9], [12.46, 2.63, 9.57], [9.8, 7.38, 11.19], [7.74, 6.61, 13.68], [6.74, 5.54, 0.84], [4.69, 13.98, 3.91], [13.29, 14.18, 4.11], [6.49, 10.1, 9.25], [9.41, 1.77, 3.18], [11.46, 12.81, 1.06], [13.66, 5.13, 2.62], [3.63, 8.79, 0.66], [14.31, 5.11, 0.34], [0.36, 0.51, 7.58], [3.81, 14.11, 10.51], [4.04, 12.48, 0.85], [11.69, 7.82, 2.07], [6.5, 14.37, 13.41], [12.73, 7.9, 6.0], [10.54, 7.4, 5.33]]}}, "density": {"method": "The volume that VASP's r²SCAN+rVV10 gave after the learned potential's quench.", "known_error": "It was about 4% under the measured density in 32 chalcogenide glasses and films.", "g_per_cm3": 4.13}, "thermal_conductivity": {"method": "Calculated by the harmonic theory of Allen and Feldman, in r²SCAN+rVV10 without spin, by our plane-wave PAW DFT code. That relaxed the cell's atoms again at its volume, to 0.003 eV/Å, and found its force constants by perturbation theory, at 300 eV and Γ. They were interpolated to 4×4×4 wavevectors, with the long-ranged forces of the Born charges. A mode's diffusivity sums its couplings to the others by the heat flux, and we gave that sum's delta function a Gaussian's standard deviation of 0.35 meV, which is four spacings of the lower half of the modes. The modes have Bose–Einstein statistics, and the structure is frozen at every temperature. Anharmonicity, the long free paths of sound waves, any electrons' heat and a film's interfaces are left out.", "known_error": "It usually reads low, and it failed its check on changes. For about 35 chalcogenide glasses and films at room temperature, it gave a median of about 0.75 of the measured value, and 0.6 to 1.15 for eight in ten. Most bulk selenides read about 0.7, as did Ge₂Sb₂Te₅, the best-measured film, while one laboratory's films and two Te-rich glasses mostly read high. It followed the changes among bulk Ge–Ga–Se glasses, but among like tellurides it did worse than assuming none. Other temperatures are unchecked, and many such glasses soften or crystallise below 600 K.", "at_300_k_w_per_m_k": 0.127, "along_x_y_and_z_at_300_k_w_per_m_k": [0.134, 0.122, 0.125], "by_temperature_w_per_m_k": {"100 K": 0.118, "150 K": 0.123, "200 K": 0.125, "250 K": 0.127, "300 K": 0.127, "400 K": 0.128, "500 K": 0.128, "600 K": 0.128}}, "dielectric_response": {"method": "Perturbation theory in r²SCAN+rVV10 by our DFT code, on one shifted k-point, with the ions' part from the harmonic modes at Γ. One soft mode can dominate that part in a cell.", "known_error": "These weren't checked against measurements, and defect levels in a quenched cell's gap can inflate them. In 99 chalcogenide cells the electronic constant was a median 6% above that of a method in VASP, and the static one 9%.", "electronic_dielectric_constant": 6.82, "static_dielectric_constant": 8.13, "mean_born_charges_e": {"Ge": 2.38, "Se": -0.15}}, "run_times": ["r²SCAN+rVV10 relaxation, perturbation theory with a field and Allen–Feldman sums in our DFT code (100 atoms): 1,227 s on 16 vCPUs (AMD EPYC)."]}